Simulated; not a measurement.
{"formula": "Zr3Ni8Pt", "space_group": "R3m", "property": "orbital make-up of the electronic states", "method": {"name": "r²SCAN, with Löwdin's projections of the states", "program": "our DFT code", "known_error": "In our tests on 61 crystals, our DFT code and VASP agreed within 0.05 eV on a centre and 1 point on a share nine times in ten, but another choice of orbitals often changes a share by 10 to 60% of itself, and typically moves a centre by 0.1 eV, or by 0.3 for an early metal's d and 0.7 for a metal's p."}, "notes": ["Our DFT code projects the states on free atoms' orbitals, made orthogonal by Löwdin's method, and our own script averages over energy, so counts and shares are approximate.", "A shell's centre is the mean energy of the middle 80% of its filled states, over all its element's atoms, and its marks are the means around their 10% and 90% points. Its count includes its share of the bonds, so a formally empty shell has one too.", "Energies are from the Fermi level, and states are counted down to −12 eV, or −17 for Zr 4d. A shell may have gaps between its marks, so its centre is a mean and needn't be a level. Weight in a distant band can pull a mark far out, and the centre too.", "Densities of states are of both spins, and are converged to about 5%, except beside narrow peaks and in dips. Those at the Fermi level are averaged over about 0.1 eV, so beside a steep edge they take in its tail.", "The rest of the states lies in shells that aren't named, such as most elements' outer s, or in no orbital, as between the atoms. Most metals' empty p shells aren't projected on, so their neighbours' counts and shares take in part of that weight.", "These states are calculated without spin–orbit coupling, which would split Pt 5d."], "values": {"filled_shells": {"Zr 4d": {"electrons_per_atom": 3.2, "centre_eV": -2.84, "lower_mark_eV": -5.1, "upper_mark_eV": -0.7}, "Ni 3d": {"electrons_per_atom": 8.8, "centre_eV": -2.11, "lower_mark_eV": -3.8, "upper_mark_eV": -0.7}, "Pt 5d": {"electrons_per_atom": 9.0, "centre_eV": -3.48, "lower_mark_eV": -5.0, "upper_mark_eV": -1.1}}, "states_at_the_fermi_level_per_eV_per_atom": 0.67, "mean_states_per_eV_per_atom_in_ranges_from_the_fermi_level": {"−1.5 to 0 eV": 1.71, "−0.3 to 0 eV": 0.77, "0 to 0.3 eV": 0.69, "0 to 1.5 eV": 0.75}, "shares_at_the_fermi_level_percent": {"Ni 3d": 64, "Zr 4d": 20, "Pt 5d": 2, "the rest": 14}, "states_at_the_fermi_level_per_eV_per_atom_of_its_element": {"Zr 4d": 0.54, "Ni 3d": 0.64, "Pt 5d": 0.17}}, "structure": {"cell": {"a": 4.812, "c": 23.765}, "sites": [["Zr", "3a", 0, 0, 0], ["Zr", "3a", 0, 0, 0.129], ["Zr", "3a", 0, 0, 0.5191], ["Ni", "3a", 0, 0, 0.3208], ["Ni", "3a", 0, 0, 0.8205], ["Ni", "9b", 0.1664, 0.8336, 0.4048], ["Ni", "9b", 0.169, 0.831, 0.903], ["Pt", "3a", 0, 0, 0.6373]], "relaxed_in": "r²SCAN", "starting_structure": "a calculated one from the Alexandria database"}, "ground_state": {"method": "r²SCAN", "program": "our DFT code", "energy_above_hull_meV_per_atom": 29, "magnetic_order": "none"}, "notes_on_the_results": {"notes": ["Within 1.5 eV of the Fermi level the density of states, per eV and atom and averaged over about 0.1 eV, is highest (2.66) at −1.00 eV. It stays above half of that from −1.83 to −0.58 eV, which reaches beyond those 1.5 eV. Within 1.5 eV of the Fermi level it is lowest (0.50) at the upper end of that range."]}, "run_times": {"this_property": ["Our DFT code, r²SCAN single point with density of states (12 atoms, 9×9×9 k-mesh, 16×16×16 k-mesh for the density of states): 63 s on 16 vCPUs (AMD EPYC)."]}}